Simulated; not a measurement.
{"series": "on several surfaces: first ZnEt₂ dissociates at its bond to Et; and in this step the fragment gives Et to the face", "what_changes": "the surface", "about": "These values are gathered from the members' own records, and the series may have further members that aren't given here. A pair of members is compared in the methods that have both. The methods disagree on it if two put it in opposite orders, each by more than any stated margin, and it's otherwise too close to tell if one is within that margin. Signs are counted likewise. A percentage is null where the mean size is within the margin. Agreement between methods doesn't show that they're right.", "quantities": [{"quantity": "the barrier from the lowest earlier minimum on the surface to the saddle, in eV", "methods_and_checks": [{"for": ["bare Al(111)", "bare Cu(111)", "bare Ge(100), with buckled dimers (p(2×2))", "bare Ir(111)", "bare Mo(110)", "bare Pt(111)", "bare Ru(0001)", "bare Ta(110)", "bare TiN(100)", "bare W(110)", "bare anatase TiO₂(101)", "bare monoclinic ZrO₂(-111)", "bare wurtzite ZnO(10-10)"], "about": "Plane-wave PAW DFT on slabs in the DFT code, with no zero-point terms. A learned potential proposed the structures, r²SCAN+rVV10 converged them, and any other method is a single point on those. This sort of step hasn't been checked against measurements. Where 17 of our saddles' energies from the gas were set against experiments, mostly for small molecules on silicon and metals, r²SCAN+rVV10 was off by 0.38 eV on average (70% of their mean size), and too low in 16. On the same structures the error was 0.30 eV (55%) in rev-vdW-DF2, 0.28 eV (51%) in RPBE. RPBE has no dispersion term, so can put a state that dispersion binds, as it does a large adsorbed molecule, far too high. The methods' agreement is therefore also counted without it."}, {"for": ["bare Co(0001)", "bare Rh(111)"], "about": "Plane-wave PAW DFT on slabs in the DFT code, with no zero-point terms. A learned potential proposed the structures, r²SCAN+rVV10 converged them, and any other method is a single point on those. This sort of step hasn't been checked against measurements. Where 17 of our saddles' energies from the gas were set against experiments, mostly for small molecules on silicon and metals, r²SCAN+rVV10 was off by 0.38 eV on average (70% of their mean size), and too low in 16. On the same structures the error was 0.30 eV (55%) in rev-vdW-DF2, 0.28 eV (51%) in RPBE. The methods' agreement is therefore also counted without them."}], "members": [{"member": "bare Al(111)", "r²SCAN+rVV10": 0.71, "rev-vdW-DF2": 0.61, "RPBE": 0.86}, {"member": "bare Co(0001)", "r²SCAN+rVV10": 0.96, "rev-vdW-DF2": 0.87, "RPBE": 1.19}, {"member": "bare Cu(111)", "note": "Its own record lists a doubt.", "r²SCAN+rVV10": 0.97, "rev-vdW-DF2": 0.97, "RPBE": 1.33}, {"member": "bare Ge(100), with buckled dimers (p(2×2))", "r²SCAN+rVV10": 0.41, "HSE06-D3(BJ)": 0.5, "rev-vdW-DF2": 0.5, "RPBE": 0.83}, {"member": "bare Ir(111)", "r²SCAN+rVV10": 0.32, "rev-vdW-DF2": 0.36, "RPBE": 0.8}, {"member": "bare Mo(110)", "r²SCAN+rVV10": 0.25, "rev-vdW-DF2": 0.29, "RPBE": 0.67}, {"member": "bare Pt(111)", "note": "Its own record lists a doubt.", "r²SCAN+rVV10": 0.63, "rev-vdW-DF2": 0.71, "RPBE": 1.05}, {"member": "bare Rh(111)", "note": "Its own record lists a doubt.", "r²SCAN+rVV10": 0.36, "rev-vdW-DF2": 0.37, "RPBE": 0.82}, {"member": "bare Ru(0001)", "r²SCAN+rVV10": 0.38, "rev-vdW-DF2": 0.45, "RPBE": 0.78}, {"member": "bare Ta(110)", "r²SCAN+rVV10": 0.31, "rev-vdW-DF2": 0.42, "RPBE": 0.81}, {"member": "bare TiN(100)", "r²SCAN+rVV10": 0.09, "rev-vdW-DF2": 0.03, "RPBE": 0.09}, {"member": "bare W(110)", "note": "Its own record lists a doubt. Its saddle is very loose, or another motion's.", "r²SCAN+rVV10": 0.28, "rev-vdW-DF2": 0.35, "RPBE": 0.73}, {"member": "bare anatase TiO₂(101)", "note": "Its own record lists a doubt.", "r²SCAN+rVV10": 1.38, "HSE06-D3(BJ)": 1.27, "rev-vdW-DF2": 1.49, "RPBE": 1.8, "ωB97M-V": 1.29}, {"member": "bare monoclinic ZrO₂(-111)", "note": "Its own record lists a doubt. Its saddle is very loose, or another motion's.", "r²SCAN+rVV10": 2.17, "HSE06-D3(BJ)": 2.09, "rev-vdW-DF2": 2.27, "RPBE": 2.51, "ωB97M-V": 2.19}, {"member": "bare wurtzite ZnO(10-10)", "note": "Its own record lists a doubt.", "r²SCAN+rVV10": 2.23, "HSE06-D3(BJ)": 2.34, "rev-vdW-DF2": 2.12, "RPBE": 1.93}], "agreement": {"margin": 0.03, "rev-vdW-DF2 against r²SCAN+rVV10": {"on_each_member's_sign": {"agree": 14, "disagree": 0, "too_close_to_tell": 1}, "on_each_pair's_order": {"agree": 92, "disagree": 3, "too_close_to_tell": 10}, "mean_difference": 0.024, "mean_absolute_difference_as_percent_of_the_mean_size": 9.4, "mean_absolute_difference_in_changes_between_members_as_percent_of_their_mean_size": 12.6}, "HSE06-D3(BJ) against r²SCAN+rVV10": {"on_each_member's_sign": {"agree": 4, "disagree": 0}, "on_each_pair's_order": {"agree": 6, "disagree": 0}, "mean_difference": 0.0025, "mean_absolute_difference_as_percent_of_the_mean_size": 6.3, "mean_absolute_difference_in_changes_between_members_as_percent_of_their_mean_size": 13.3}, "ωB97M-V against r²SCAN+rVV10": {"on_each_member's_sign": {"agree": 2, "disagree": 0}, "on_each_pair's_order": {"agree": 1, "disagree": 0}, "mean_difference": -0.035, "mean_absolute_difference_as_percent_of_the_mean_size": 3.1, "mean_absolute_difference_in_changes_between_members_as_percent_of_their_mean_size": 13.9}, "RPBE against r²SCAN+rVV10": {"on_each_member's_sign": {"agree": 15, "disagree": 0}, "on_each_pair's_order": {"agree": 89, "disagree": 2, "too_close_to_tell": 14}, "mean_difference": 0.317, "mean_absolute_difference_as_percent_of_the_mean_size": 46.7, "mean_absolute_difference_in_changes_between_members_as_percent_of_their_mean_size": 30.1}}}, {"quantity": "the largest rise on the whole way from the reactants to the products, any desorption included, in eV", "methods_and_checks": [{"for": ["bare Al(111)", "bare Cu(111)", "bare Ge(100), with buckled dimers (p(2×2))", "bare Ir(111)", "bare Mo(110)", "bare Pt(111)", "bare Ru(0001)", "bare Ta(110)", "bare TiN(100)", "bare W(110)", "bare anatase TiO₂(101)", "bare monoclinic ZrO₂(-111)", "bare wurtzite ZnO(10-10)"], "about": "Plane-wave PAW DFT on slabs in the DFT code, with no zero-point terms. A learned potential proposed the structures, r²SCAN+rVV10 converged them, and any other method is a single point on those. This sort of step hasn't been checked against measurements. Where 17 of our saddles' energies from the gas were set against experiments, mostly for small molecules on silicon and metals, r²SCAN+rVV10 was off by 0.38 eV on average (70% of their mean size), and too low in 16. On the same structures the error was 0.30 eV (55%) in rev-vdW-DF2, 0.28 eV (51%) in RPBE. RPBE has no dispersion term, so can put a state that dispersion binds, as it does a large adsorbed molecule, far too high. The methods' agreement is therefore also counted without it."}, {"for": ["bare Co(0001)", "bare Rh(111)"], "about": "Plane-wave PAW DFT on slabs in the DFT code, with no zero-point terms. A learned potential proposed the structures, r²SCAN+rVV10 converged them, and any other method is a single point on those. This sort of step hasn't been checked against measurements. Where 17 of our saddles' energies from the gas were set against experiments, mostly for small molecules on silicon and metals, r²SCAN+rVV10 was off by 0.38 eV on average (70% of their mean size), and too low in 16. On the same structures the error was 0.30 eV (55%) in rev-vdW-DF2, 0.28 eV (51%) in RPBE. The methods' agreement is therefore also counted without them."}], "members": [{"member": "bare Al(111)", "r²SCAN+rVV10": 0.71, "rev-vdW-DF2": 0.61, "RPBE": 0.86}, {"member": "bare Co(0001)", "r²SCAN+rVV10": 0.96, "rev-vdW-DF2": 0.87, "RPBE": 1.19}, {"member": "bare Cu(111)", "note": "Its own record lists a doubt.", "r²SCAN+rVV10": 0.97, "rev-vdW-DF2": 0.97, "RPBE": 1.33}, {"member": "bare Ge(100), with buckled dimers (p(2×2))", "r²SCAN+rVV10": 0.41, "HSE06-D3(BJ)": 0.5, "rev-vdW-DF2": 0.5, "RPBE": 0.83}, {"member": "bare Ir(111)", "r²SCAN+rVV10": 0.32, "rev-vdW-DF2": 0.36, "RPBE": 0.8}, {"member": "bare Mo(110)", "r²SCAN+rVV10": 0.25, "rev-vdW-DF2": 0.29, "RPBE": 0.67}, {"member": "bare Pt(111)", "note": "Its own record lists a doubt.", "r²SCAN+rVV10": 0.63, "rev-vdW-DF2": 0.71, "RPBE": 1.05}, {"member": "bare Rh(111)", "note": "Its own record lists a doubt.", "r²SCAN+rVV10": 0.36, "rev-vdW-DF2": 0.37, "RPBE": 0.82}, {"member": "bare Ru(0001)", "r²SCAN+rVV10": 0.38, "rev-vdW-DF2": 0.45, "RPBE": 0.78}, {"member": "bare Ta(110)", "r²SCAN+rVV10": 0.31, "rev-vdW-DF2": 0.42, "RPBE": 0.81}, {"member": "bare TiN(100)", "r²SCAN+rVV10": 0.09, "rev-vdW-DF2": 0.03, "RPBE": 0.09}, {"member": "bare W(110)", "note": "Its own record lists a doubt. Its saddle is very loose, or another motion's.", "r²SCAN+rVV10": 0.28, "rev-vdW-DF2": 0.35, "RPBE": 0.73}, {"member": "bare anatase TiO₂(101)", "note": "Its own record lists a doubt.", "r²SCAN+rVV10": 1.38, "HSE06-D3(BJ)": 1.27, "rev-vdW-DF2": 1.49, "RPBE": 1.8, "ωB97M-V": 1.29}, {"member": "bare monoclinic ZrO₂(-111)", "note": "Its own record lists a doubt. Its saddle is very loose, or another motion's.", "r²SCAN+rVV10": 2.17, "HSE06-D3(BJ)": 2.1, "rev-vdW-DF2": 2.27, "RPBE": 2.59, "ωB97M-V": 2.19}, {"member": "bare wurtzite ZnO(10-10)", "note": "Its own record lists a doubt.", "r²SCAN+rVV10": 2.23, "HSE06-D3(BJ)": 2.34, "rev-vdW-DF2": 2.12, "RPBE": 1.93}], "agreement": {"margin": 0.03, "rev-vdW-DF2 against r²SCAN+rVV10": {"on_each_member's_sign": {"agree": 14, "disagree": 0, "too_close_to_tell": 1}, "on_each_pair's_order": {"agree": 92, "disagree": 3, "too_close_to_tell": 10}, "mean_difference": 0.024, "mean_absolute_difference_as_percent_of_the_mean_size": 9.4, "mean_absolute_difference_in_changes_between_members_as_percent_of_their_mean_size": 12.6}, "HSE06-D3(BJ) against r²SCAN+rVV10": {"on_each_member's_sign": {"agree": 4, "disagree": 0}, "on_each_pair's_order": {"agree": 6, "disagree": 0}, "mean_difference": 0.005, "mean_absolute_difference_as_percent_of_the_mean_size": 6.1, "mean_absolute_difference_in_changes_between_members_as_percent_of_their_mean_size": 13.1}, "ωB97M-V against r²SCAN+rVV10": {"on_each_member's_sign": {"agree": 2, "disagree": 0}, "on_each_pair's_order": {"agree": 1, "disagree": 0}, "mean_difference": -0.035, "mean_absolute_difference_as_percent_of_the_mean_size": 3.1, "mean_absolute_difference_in_changes_between_members_as_percent_of_their_mean_size": 13.9}, "RPBE against r²SCAN+rVV10": {"on_each_member's_sign": {"agree": 15, "disagree": 0}, "on_each_pair's_order": {"agree": 89, "disagree": 2, "too_close_to_tell": 14}, "mean_difference": 0.322, "mean_absolute_difference_as_percent_of_the_mean_size": 47.4, "mean_absolute_difference_in_changes_between_members_as_percent_of_their_mean_size": 29.7}}}, {"quantity": "the reaction energy, in eV", "methods_and_checks": [{"for": ["bare Al(111)", "bare Cu(111)", "bare Ge(100), with buckled dimers (p(2×2))", "bare Ir(111)", "bare Mo(110)", "bare Pt(111)", "bare Ru(0001)", "bare Ta(110)", "bare TiN(100)", "bare W(110)", "bare anatase TiO₂(101)", "bare monoclinic ZrO₂(-111)", "bare wurtzite ZnO(10-10)"], "about": "Plane-wave PAW DFT on slabs in the DFT code, with no zero-point terms. A learned potential proposed the structures, r²SCAN+rVV10 converged them, and any other method is a single point on those. This sort of step hasn't been checked against measurements. Where 17 of our saddles' energies from the gas were set against experiments, mostly for small molecules on silicon and metals, r²SCAN+rVV10 was off by 0.38 eV on average (70% of their mean size), and too low in 16. On the same structures the error was 0.30 eV (55%) in rev-vdW-DF2, 0.28 eV (51%) in RPBE. RPBE has no dispersion term, so can put a state that dispersion binds, as it does a large adsorbed molecule, far too high. The methods' agreement is therefore also counted without it."}, {"for": ["bare Co(0001)", "bare Rh(111)"], "about": "Plane-wave PAW DFT on slabs in the DFT code, with no zero-point terms. A learned potential proposed the structures, r²SCAN+rVV10 converged them, and any other method is a single point on those. This sort of step hasn't been checked against measurements. Where 17 of our saddles' energies from the gas were set against experiments, mostly for small molecules on silicon and metals, r²SCAN+rVV10 was off by 0.38 eV on average (70% of their mean size), and too low in 16. On the same structures the error was 0.30 eV (55%) in rev-vdW-DF2, 0.28 eV (51%) in RPBE. The methods' agreement is therefore also counted without them."}], "members": [{"member": "bare Al(111)", "note": "Its value was withheld."}, {"member": "bare Co(0001)", "r²SCAN+rVV10": 0.12, "rev-vdW-DF2": 0.11, "RPBE": 0.69}, {"member": "bare Cu(111)", "note": "Its own record lists a doubt.", "r²SCAN+rVV10": 0.68, "rev-vdW-DF2": 0.67, "RPBE": 1.11}, {"member": "bare Ge(100), with buckled dimers (p(2×2))", "r²SCAN+rVV10": -0.46, "HSE06-D3(BJ)": -0.38, "rev-vdW-DF2": -0.43, "RPBE": -0.14}, {"member": "bare Ir(111)", "r²SCAN+rVV10": 0.06, "rev-vdW-DF2": 0.03, "RPBE": 0.47}, {"member": "bare Mo(110)", "r²SCAN+rVV10": -0.63, "rev-vdW-DF2": -0.62, "RPBE": -0.08}, {"member": "bare Pt(111)", "note": "Its own record lists a doubt.", "r²SCAN+rVV10": -0.09, "rev-vdW-DF2": -0.06, "RPBE": 0.35}, {"member": "bare Rh(111)", "note": "Its own record lists a doubt.", "r²SCAN+rVV10": -0.01, "rev-vdW-DF2": -0.03, "RPBE": 0.43}, {"member": "bare Ru(0001)", "r²SCAN+rVV10": -0.26, "rev-vdW-DF2": -0.24, "RPBE": 0.32}, {"member": "bare Ta(110)", "r²SCAN+rVV10": -0.78, "rev-vdW-DF2": -0.62, "RPBE": -0.1}, {"member": "bare TiN(100)", "r²SCAN+rVV10": 0.03, "rev-vdW-DF2": -0.16, "RPBE": -0.17}, {"member": "bare W(110)", "note": "Its own record lists a doubt.", "r²SCAN+rVV10": -0.65, "rev-vdW-DF2": -0.55, "RPBE": 0.0}, {"member": "bare anatase TiO₂(101)", "note": "Its own record lists a doubt.", "r²SCAN+rVV10": 1.24, "HSE06-D3(BJ)": 1.2, "rev-vdW-DF2": 1.37, "RPBE": 1.56, "ωB97M-V": 1.17}, {"member": "bare monoclinic ZrO₂(-111)", "note": "Its own record lists a doubt.", "r²SCAN+rVV10": 2.13, "HSE06-D3(BJ)": 2.1, "rev-vdW-DF2": 2.24, "RPBE": 2.59, "ωB97M-V": 2.17}, {"member": "bare wurtzite ZnO(10-10)", "note": "Its own record lists a doubt.", "r²SCAN+rVV10": 1.26, "HSE06-D3(BJ)": 1.33, "rev-vdW-DF2": 1.35, "RPBE": 1.36}], "agreement": {"margin": 0.03, "rev-vdW-DF2 against r²SCAN+rVV10": {"on_each_member's_sign": {"agree": 11, "disagree": 0, "too_close_to_tell": 3}, "on_each_pair's_order": {"agree": 84, "disagree": 2, "too_close_to_tell": 5}, "mean_difference": 0.03, "mean_absolute_difference_as_percent_of_the_mean_size": 11.2, "mean_absolute_difference_in_changes_between_members_as_percent_of_their_mean_size": 10.3}, "HSE06-D3(BJ) against r²SCAN+rVV10": {"on_each_member's_sign": {"agree": 4, "disagree": 0}, "on_each_pair's_order": {"agree": 5, "disagree": 0, "too_close_to_tell": 1}, "mean_difference": 0.02, "mean_absolute_difference_as_percent_of_the_mean_size": 4.3, "mean_absolute_difference_in_changes_between_members_as_percent_of_their_mean_size": 5.9}, "ωB97M-V against r²SCAN+rVV10": {"on_each_member's_sign": {"agree": 2, "disagree": 0}, "on_each_pair's_order": {"agree": 1, "disagree": 0}, "mean_difference": -0.015, "mean_absolute_difference_as_percent_of_the_mean_size": 3.3, "mean_absolute_difference_in_changes_between_members_as_percent_of_their_mean_size": 12.4}, "RPBE against r²SCAN+rVV10": {"on_each_member's_sign": {"agree": 9, "disagree": 2, "too_close_to_tell": 3}, "on_each_pair's_order": {"agree": 76, "disagree": 9, "too_close_to_tell": 6}, "mean_difference": 0.411, "mean_absolute_difference_as_percent_of_the_mean_size": 73.2, "mean_absolute_difference_in_changes_between_members_as_percent_of_their_mean_size": 26.0}}}]}